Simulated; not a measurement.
{"formula": "C16H16ClMnN2O3", "space_group": "P2_1", "property": "Bader charges", "method": {"name": "r²SCAN+rVV10, with Bader's analysis of the density", "program": "our DFT code", "known_error": "In our tests on over 100 crystals, our DFT code's and VASP's mean charges of an element differed by 0.01 e in the median, and by about 0.3 e at most, in perchlorates, where our DFT code's match a calculation with all the electrons."}, "notes": ["Sites are numbered by element in the order of the structure's list, and are given only where an element's atoms differ by 0.05 e or more.", "A Bader charge is not an oxidation state: in a salt it's usually smaller, and in an alloy it also counts how the atoms share the space.", "Our own script averages the atoms' charges, and gives any maximum of the density on a bond between two like atoms of a non-metal or metalloid to those atoms.", "The remaining notes are on the crystal's structure and ground state.", "Without a U, the gap in r²SCAN+rVV10 of a compound with moments on an open d shell can be several times too narrow.", "r²SCAN+rVV10 can choose the wrong magnetic order, or give one to a crystal that really has none."], "structure": {"cell": {"a": 10.218, "b": 6.585, "c": 11.558, "beta": 104.72}, "sites": [["N", "2a", 0.1078, -0.0031, 0.283], ["N", "2a", 0.3076, 0.0458, 0.474], ["H", "2a", 0.0037, 0.8572, 0.1293], ["H", "2a", 0.0554, 0.5572, 0.5263], ["H", "2a", 0.0566, 0.0371, 0.5855], ["H", "2a", 0.1235, 0.7509, 0.397], ["H", "2a", 0.1393, 0.5079, 0.0367], ["H", "2a", 0.1561, 0.1449, 0.8128], ["H", "2a", 0.1758, 0.6959, 0.2657], ["H", "2a", 0.2391, 0.7066, 0.667], ["H", "2a", 0.289, 0.7866, 0.132], ["H", "2a", 0.2939, 0.1086, 0.0218], ["H", "2a", 0.3616, 0.6749, 0.8794], ["H", "2a", 0.3703, 0.7426, 0.4567], ["H", "2a", 0.3789, 0.9135, 0.3386], ["H", "2a", 0.4415, 0.9368, 0.625], ["H", "2a", 0.4848, 0.3567, 0.9553], ["H", "2a", 0.4893, 0.0747, 0.8132], ["Mn", "2a", 0.1679, 0.2359, 0.3853], ["C", "2a", 0.021, -0.002, 0.1806], ["C", "2a", 0.0572, 0.6704, 0.8722], ["C", "2a", 0.0618, 0.8529, 0.8073], ["C", "2a", 0.1406, 0.6497, 0.9888], ["C", "2a", 0.1499, 0.008, 0.8634], ["C", "2a", 0.1768, 0.811, 0.3338], ["C", "2a", 0.2248, 0.8053, 0.0425], ["C", "2a", 0.2286, 0.9855, 0.9793], ["C", "2a", 0.2936, 0.5682, 0.7001], ["C", "2a", 0.2907, 0.4087, 0.6187], ["C", "2a", 0.32, 0.8684, 0.4013], ["C", "2a", 0.3626, 0.5493, 0.819], ["C", "2a", 0.3637, 0.2277, 0.6615], ["C", "2a", 0.3726, 0.0595, 0.5849], ["C", "2a", 0.4317, 0.3704, 0.8618], ["C", "2a", 0.433, 0.2131, 0.7832], ["O", "2a", 0.0081, 0.3789, 0.3044], ["O", "2a", 0.0355, 0.1075, 0.5088], ["O", "2a", 0.222, 0.4354, 0.5071], ["Cl", "2a", 0.3105, 0.3463, 0.2529]], "relaxed_in": "r²SCAN+rVV10", "starting_structure": "a measured one from the Crystallography Open Database"}, "values": {"mean_charges_e": {"N": -1.31, "H": 0.14, "Mn": 1.76, "C": 0.19, "O": -1.23, "Cl": -0.74}, "charges_of_unlike_sites_e": {"H1": 0.09, "H2": 0.61, "H3": 0.62, "H4": 0.09, "H5": 0.08, "H6": 0.05, "H7": 0.08, "H8": 0.05, "H9": 0.06, "H10": 0.08, "H11": 0.06, "H12": 0.06, "H13": 0.07, "H14": 0.13, "H15": 0.05, "H16": 0.08, "C1": 0.68, "C2": -0.01, "C3": 0.67, "C4": -0.06, "C5": -0.05, "C6": 0.33, "C7": -0.03, "C8": -0.05, "C9": -0.04, "C10": 0.67, "C11": 0.33, "C12": -0.03, "C13": -0.02, "C14": 0.66, "C15": -0.02, "C16": -0.05}, "mean_basin_volumes_Å3": {"N": 12.4, "H": 5.9, "Mn": 8.4, "C": 10.3, "O": 14.9, "Cl": 35.3}}, "ground_state": {"method": "r²SCAN+rVV10", "program": "our DFT code", "energy_above_hull_meV_per_atom": 183, "magnetic_order": "antiferromagnetic"}, "run_times": {"this_property": ["Our DFT code, r²SCAN+rVV10 single point with Bader charges (78 atoms, 54 k-points, spin-polarised): 4.1 min on 16 vCPUs (AMD EPYC)."]}}